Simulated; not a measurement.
{"formula": "CaPb2IrO6", "space_group": "P2_1/c", "property": "band gap", "method": {"name": "HSE06, without phonons or spin–orbit coupling", "program": "dft", "known_error": "In our one test on a magnet of a 4d or 5d metal HSE06's gap was about 2 eV wider than the measured one, and in 44 magnetic insulators of 3d metals it missed by 0.7 eV on average."}, "notes": ["Spin–orbit coupling, which is left out, may narrow or close this gap.", "In our tests on 186 insulators with lead, it took 0.3 eV off the gap in the median, and up to 1.4.", "HSE06 with spin–orbit coupling isn't set up here for magnets.", "Coordinates of k are in the reciprocal axes of the conventional cell.", "The remaining notes are on the crystal's structure and ground state.", "Without a U, r²SCAN can turn an insulating oxide or halide with moments into a metal.", "The magnetic orders were compared without spin–orbit coupling, which is strong on Ir, and can change which is lowest.", "r²SCAN can give a metal moments that are too large, or that the real one lacks, and can choose the wrong order."], "caution": "Some of these results are doubtful; see the notes after them.", "values": {"band_gap_eV": 0.65, "gap_type": "indirect", "valence_top_at": "zone-boundary point k = (0.5, 0.5, −1)", "conduction_bottom_at": "zone-boundary point k = (0, 0, 0.5)", "least_direct_gap_eV": 0.89, "least_direct_gap_at": "zone-boundary point k = (0, 0, 0.5)", "band_gap_with_spin_orbit_eV": null}, "structure": {"cell": {"a": 5.917, "b": 5.78, "c": 10.331, "beta": 127.87}, "sites": [["Ca", "2a", 0, 0, 0], ["Pb", "4e", 0.2271, 0.016, 0.7552], ["Ir", "2d", 0.5, 0, 0.5], ["O", "4e", 0.2099, 0.2281, 0.4423], ["O", "4e", 0.221, 0.7574, 0.4374], ["O", "4e", 0.368, 0.0154, 0.2789]], "relaxed_in": "r²SCAN", "starting_structure": "a calculated one from the Open Quantum Materials Database"}, "ground_state": {"method": "r²SCAN", "program": "dft", "energy_above_hull_meV_per_atom": 34, "band_gap_eV": 0.0, "band_gap_with_spin_orbit_eV": 0.0, "magnetic_order": "antiferromagnetic"}, "notes_on_the_results": {"notes": ["HSE06 can hold up moments and open a false gap in a compound of a 4d or 5d metal that is really a metal, as many ruthenates and molybdates are.", "The structure was relaxed as a metal's, since r²SCAN leaves it no gap.", "The remaining notes are on the crystal's structure and ground state.", "Spin–orbit coupling takes the ground state's density of states at the Fermi level from 0.04 to 0.07 per eV per atom."]}, "run_times": {"this_property": ["HSE06 single point with band energies, 2 runs (20 atoms, 75 k-points, spin-polarised): 2.5 min (bands at 8 k-points) and 3.5 min (bands at 7 k-points) on 16 vCPUs (Intel Xeon).", "HSE06 single point with band energies (20 atoms, 75 k-points, bands at 8 k-points, spin-polarised): 1.8 min on 32 vCPUs (Intel Xeon).", "PBEsol+U single point, 6 runs (20 atoms, 8 k-points, spin-polarised): 9 to 13 s each on 4 vCPUs, summing to 72 s.", "PBEsol+U search for the lowest filling of the orbitals (20 atoms, 8 k-points, spin-polarised, light settings): 15 s on 4 vCPUs (Intel Xeon).", "Together these used 2.6 vCPU-hours."]}}